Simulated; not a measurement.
{"formula": "Ti3FePd2Al3", "space_group": "P-62m", "property": "magnetic moments under pressure", "method": {"name": "r²SCAN, from cells of slightly less and more volume with the shape and atoms relaxed, at 0 K", "program": "dft", "known_error": "In our tests of r²SCAN on three strongly magnetic metals, the net moment's fall with pressure was within 12% of the measured one in two of them, but three times too small in YFe₂, and in 29 crystals whose d ln m/d ln V was 1 or more, another meta-GGA found no magnetic order in half, and typically differed by a factor of two in the rest."}, "notes": ["The remaining notes are on the crystal's structure and ground state.", "r²SCAN puts the magnetic metals Cr, Fe and Co too low in energy beside many of their compounds, so one that has been made can seem unstable, most of all where that element is among its competing phases.", "r²SCAN can give a metal moments that are too large, or that the real one lacks, and can choose the wrong order."], "structure": {"cell": {"a": 7.313, "c": 2.914}, "sites": [["Ti", "3f", 0.2598, 0, 0], ["Fe", "1b", 0, 0, 0.5], ["Pd", "2c", "1/3", "2/3", 0], ["Al", "3g", 0.6169, 0, 0.5]], "relaxed_in": "r²SCAN", "starting_structure": "a calculated one from the Alexandria database"}, "values": {"log_moment_slope_with_log_volume": 3.42, "hydrostatic_bulk_modulus_GPa": 139}, "ground_state": {"method": "r²SCAN", "program": "dft", "energy_above_hull_meV_per_atom": 53, "magnetic_order": "ferrimagnetic"}, "notes_on_the_results": {"notes": ["With 2% less and more volume (steps of 0.02 in ln V), and the shape and atoms relaxed, in the same magnetic order, the pressure changes by +2.91 and −2.65 GPa, which is a bulk modulus of 139 GPa. Each 1% of volume changes a by 0.28% and c by 0.44%.", "The integral of the spin density's size, which is 0.43 μB per atom, changes by −6.92% when squeezed and by +6.76% when stretched, so d ln m/d ln V is 3.42. The net moment changes by −0.016 and +0.010 μB per formula unit."]}, "run_times": {"this_property": ["r²SCAN relaxation in a fixed cell, 5 runs (9 atoms, 833 k-points, spin-polarised): from 27 s (1 step) to 61 s (4 steps) on 16 vCPUs (Intel Xeon), summing to 3.6 min."]}}